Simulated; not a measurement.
{"formula": "Y8As3PS4", "space_group": "R-3m", "property": "Bader charges", "method": {"name": "r²SCAN, with Bader's analysis of the density", "program": "our DFT code", "known_error": "In our tests on over 100 crystals, our DFT code's and VASP's mean charges of an element differed by 0.01 e in the median, and by about 0.3 e at most, in perchlorates, where our DFT code's match a calculation with all the electrons."}, "notes": ["A Bader charge is not an oxidation state: in a salt it's usually smaller, and in an alloy it also counts how the atoms share the space.", "Our own script averages the atoms' charges, and gives any maximum of the density on a bond between two like atoms of a non-metal or metalloid to those atoms.", "Electrons between the atoms, as in an electride, count as an atom's unless the density has a maximum there."], "values": {"mean_charges_e": {"Y": 1.79, "As": -1.94, "P": -2.05, "S": -1.62}, "mean_basin_volumes_Å3": {"Y": 15.4, "As": 32.0, "P": 30.5, "S": 28.5}}, "structure": {"cell": {"a": 8.028, "c": 19.552}, "sites": [["Y", "6c", 0, 0, 0.2503], ["Y", "18h", 0.1639, 0.8361, 0.5824], ["As", "9d", 0.5, 0, 0.5], ["P", "3b", 0, 0, 0.5], ["S", "3a", 0, 0, 0], ["S", "9e", 0.5, 0, 0]], "relaxed_in": "r²SCAN", "starting_structure": "a calculated one from the Alexandria database"}, "ground_state": {"method": "r²SCAN", "program": "our DFT code", "energy_above_hull_meV_per_atom": 7, "magnetic_order": "none"}, "run_times": {"this_property": ["Our DFT code, r²SCAN single point with Bader charges (16 atoms, 676 k-points): 21 s on 16 vCPUs (AMD EPYC)."]}}